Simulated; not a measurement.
{"formula": "CuMoO4", "space_group": "P-1", "property": "orbital make-up of the electronic states", "method": {"name": "r²SCAN, with Löwdin's projections of the states", "program": "our DFT code", "known_error": "In our tests on 61 crystals, our DFT code and VASP agreed within 0.05 eV on a centre and 1 point on a share nine times in ten, but another choice of orbitals often changes a share by 10 to 60% of itself, and typically moves a centre by 0.1 eV, or by 0.3 for an early metal's d and 0.7 for a metal's p."}, "notes": ["Our DFT code projects the states on free atoms' orbitals, made orthogonal by Löwdin's method, and our own script averages over energy, so counts and shares are approximate.", "A shell's centre is the mean energy of the middle 80% of its filled states, over all its element's atoms, and its marks are the means around their 10% and 90% points. Its count includes its share of the bonds, so a formally empty shell has one too.", "What a shell has below the lowest energy that is counted, as in the 2s bands of N, O and F, is left out, so its count can be short.", "Energies are from the valence-band top, and states are counted down to −12 eV. A shell may have gaps between its marks, so its centre is a mean and needn't be a level. Weight in a distant band can pull a mark far out, and the centre too.", "The shares of the highest filled and the lowest empty state are means over any states that are degenerate with them. Those within 0.3 eV can differ, since a flatter band nearby can outweigh that state.", "The rest of the states lies in shells that aren't named, such as most elements' outer s, or in no orbital, as between the atoms. Most metals' empty p shells aren't projected on, so their neighbours' counts and shares take in part of that weight.", "The remaining notes are on the crystal's structure and ground state.", "A real form can lie above another if it is made at high pressure or temperature. DFT can also misrank two forms, as r²SCAN puts rutile above anatase, and hcp Co above bcc.", "r²SCAN can choose the wrong magnetic order, or give one to a crystal that really has none."], "caution": "The crystal's structure or ground state is in some doubt; see the notes after the results.", "values": {"filled_shells": {"Cu 3d": {"electrons_per_atom": 9.2, "centre_eV": -1.9, "lower_mark_eV": -4.7, "upper_mark_eV": -0.4}, "Mo 4d": {"electrons_per_atom": 3.4, "centre_eV": -5.05, "lower_mark_eV": -6.5, "upper_mark_eV": -2.5}, "O 2p": {"electrons_per_atom": 4.8, "centre_eV": -3.56, "lower_mark_eV": -6.1, "upper_mark_eV": -1.1}}, "shares_within_0.3_eV_of_the_valence_band_top_percent": {"Cu 3d": 57, "O 2p": 36, "Mo 4d": 3, "the rest": 5}, "shares_within_0.3_eV_of_the_conduction_band_bottom_percent": {"Cu 3d": 54, "O 2p": 23, "Mo 4d": 16, "the rest": 6}, "shares_of_the_highest_filled_state_percent": {"Cu 3d": 60, "O 2p": 34, "Mo 4d": 2, "the rest": 4}, "shares_of_the_lowest_empty_state_percent": {"Cu 3d": 56, "O 2p": 21, "Mo 4d": 16, "the rest": 7}}, "structure": {"cell": {"a": 6.279, "b": 8.024, "c": 9.736, "alpha": 103.88, "beta": 103.19, "gamma": 94.81}, "sites": [["Cu", "2i", 0.0721, 0.4723, 0.1668], ["Cu", "2i", 0.217, 0.2351, 0.935], ["Cu", "2i", 0.4047, 0.8043, 0.4947], ["Mo", "2i", 0.0834, 0.1212, 0.3892], ["Mo", "2i", 0.2861, 0.8774, 0.1494], ["Mo", "2i", 0.4334, 0.4601, 0.725], ["O", "2i", 0.0043, 0.0738, 0.7727], ["O", "2i", 0.0442, 0.2837, 0.3067], ["O", "2i", 0.0611, 0.7046, 0.0218], ["O", "2i", 0.1384, 0.8914, 0.5252], ["O", "2i", 0.198, 0.4547, 0.7958], ["O", "2i", 0.2941, 0.0243, 0.0499], ["O", "2i", 0.291, 0.6572, 0.3015], ["O", "2i", 0.3193, 0.2437, 0.5583], ["O", "2i", 0.3457, 0.4121, 0.1146], ["O", "2i", 0.3749, 0.0314, 0.3442], ["O", "2i", 0.3958, 0.6023, 0.6196], ["O", "2i", 0.4729, 0.2224, 0.86]], "relaxed_in": "r²SCAN", "starting_structure": "a measured one from the Crystallography Open Database"}, "ground_state": {"method": "r²SCAN", "program": "our DFT code", "energy_above_hull_meV_per_atom": 16, "magnetic_order": "antiferromagnetic", "kind_of_order_is_decided_in_this_method": false}, "notes_on_the_results": {"notes": ["The remaining notes are on the crystal's structure and ground state.", "The crystal lies 16 meV per atom above another structure of this formula, a measured one (COD 1535336) in space group P-1 too but with its atoms arranged differently.", "The magnetic order is undecided, since the lowest states are too close to rank with confidence.", "The gap depends on the order: in r²SCAN and on the same k-points, another state, with a net moment of 0.3 μB per formula unit, has a gap that is 0.06 eV narrower.", "Without a U, the gap in r²SCAN of a compound with moments on an open d shell can be several times too narrow."]}, "run_times": {"this_property": ["Our DFT code, r²SCAN single point with density of states (36 atoms, 48 k-points, 432-point k-mesh for the density of states, spin-polarised): 15 min on 16 vCPUs (Intel Xeon)."]}}